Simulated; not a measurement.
{"formula": "LaYAgZn", "space_group": "P4mm", "property": "electric field gradients and quadrupole couplings", "method": {"name": "r²SCAN", "program": "dft", "known_error": "In our tests on 74 crystals, none a known magnet or with a U, 83 quadrupole couplings lay typically 10% from the measured ones, but small ones can be far off, and in four salts with nearly degenerate d orbitals Fe's Mössbauer splittings were mostly 1.6 to 3 times too large."}, "notes": ["The gradients are for atoms at rest. Vzz is the tensor's principal value of largest size. A coupling is the size of eQVzz/h, for the isotope's tabulated quadrupole moment Q (Stone, IAEA, INDC(NDS)-0833, 2021).", "The gradients are those of the magnetic state, whose order, uneven filling of the orbitals or slight distortion can give a site a gradient or an asymmetry that the structure's symmetry forbids. Where it makes a site's atoms differ, the largest is given. An NQR line leaves out the hyperfine field of that order, which would split it."], "caution": "Some of these results are doubtful; see the notes after them.", "structure": {"cell": {"a": 3.659, "c": 7.487}, "sites": [["La", "1a", 0, 0, 0], ["Y", "1a", 0, 0, 0.4861], ["Ag", "1b", 0.5, 0.5, 0.7119], ["Zn", "1b", 0.5, 0.5, 0.2655]], "relaxed_in": "r²SCAN", "starting_structure": "a calculated one from the Alexandria database"}, "values": {"sites": {"La": {"Vzz_1e21_V_per_m2": -5.83, "asymmetry": 0.0, "Vzz_axis": "along c (towards a neighbouring Y)", "isotope": "139La", "quadrupole_coupling_size_MHz": 29.0, "highest_NQR_line_MHz": 6.22}, "Y": {"Vzz_1e21_V_per_m2": 2.4, "asymmetry": 0.0}, "Ag": {"Vzz_1e21_V_per_m2": -1.74, "asymmetry": 0.0}, "Zn": {"Vzz_1e21_V_per_m2": -0.04}}}, "ground_state": {"method": "r²SCAN", "program": "dft", "energy_above_hull_meV_per_atom": 7, "magnetic_order": "ferromagnetic", "kind_of_order_is_decided_in_this_method": false}, "notes_on_the_results": {"notes": ["At Y, Ag and Zn, a coarser mesh of k-points may change the gradient by up to a quarter, or by 0.04 × 10²¹ V/m² where it is small.", "At Zn the asymmetry comes out as 0.00, and 67Zn's coupling and highest NQR line as 0.107 and 0.032 MHz. Only Vzz is given as a value, and it shows only that the gradient is near zero, since in a metal so small a one may be mostly the k-mesh's noise.", "The remaining notes are on the crystal's structure and ground state.", "The magnetic order is undecided, since a rougher run with opposed spins, which are slight within the atomic spheres, ended near or below parallel spins and wasn't followed up. DFT often gives a metal weak moments that the real one lacks, so this one's may not be real."]}, "run_times": {"this_property": ["r²SCAN single point with electric field gradients, 2 runs (4 atoms, spin-polarised): 51 s (3,872 k-points) and 2.4 min (10,368 k-points) on 16 vCPUs (AMD EPYC)."]}}